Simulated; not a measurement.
{"formula": "NiPd6Sn", "space_group": "P4/mmm", "property": "altermagnetism and spin splitting", "method": {"name": "r²SCAN", "program": "dft", "known_error": "Its classing of a given order agreed with a second analysis for all 137 antiferromagnets in our tests, so it is as sure as the calculated order and structure."}, "notes": ["In the calculated order, spins are opposed in half of the Ni–Ni pairs at 3.97 Å and in all at 5.62 Å. The real crystal's pattern can be another.", "The values leave out spin–orbit coupling.", "The remaining notes are on the crystal's structure and ground state.", "r²SCAN can give a metal moments that are too large, or that the real one lacks, and can choose the wrong order."], "caution": "The crystal's structure or ground state is in some doubt; see the notes after the results.", "values": {"is_altermagnet": false, "largest_spin_moment_within_a_sphere_μB": 1.23}, "structure": {"cell": {"a": 3.971, "c": 7.659}, "sites": [["Ni", "1a", 0, 0, 0], ["Pd", "1c", 0.5, 0.5, 0], ["Pd", "1d", 0.5, 0.5, 0.5], ["Pd", "4i", 0, 0.5, 0.2402], ["Sn", "1b", 0, 0, 0.5]], "relaxed_in": "r²SCAN", "starting_structure": "a calculated one from the Alexandria database"}, "ground_state": {"method": "r²SCAN", "program": "dft", "energy_above_hull_meV_per_atom": 64, "magnetic_order": "antiferromagnetic"}, "notes_on_the_results": {"notes": ["It isn't an altermagnet, since a translation takes one spin's atoms to the other's, which makes the two spins' bands the same at every k-point. None of the orders that were searched is one.", "The remaining notes are on the crystal's structure and ground state.", "In its magnetic order, a distortion strains the crystal by up to 0.5% and shifts atoms by up to 0.02 Å, which is averaged out in the structure that is given."]}}